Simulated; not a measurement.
{"formula": "Cs2FeCuH6", "space_group": "P-3m1", "property": "effective masses", "method": {"name": "r²SCAN without spin–orbit coupling or phonons, as the bare bands' conductivity masses, averaged over each edge's carriers at 300 K", "program": "The DFT code and BoltzTraP2 26.3.1", "known_error": "We have no test on magnets or on bands as narrow as its holes', whose masses depend strongly on the functional, and whose real carriers often hop as small polarons."}, "notes": ["A carrier's mass is the harmonic mean over directions.", "The distance to the next band is the least at one k-point, among the states within 0.1 eV of the edge.", "The masses are averaged over magnetic domains.", "The moments are held in their order, which a real crystal may have lost at 300 K. Another order, even of nearly the same energy, can halve or double a heavy mass.", "Values are capped at 50 mₑ. A heavier mass is only rough, and the interpolation's noise can make it far too light.", "The remaining notes are on the crystal's structure and ground state.", "r²SCAN can choose the wrong magnetic order, or give one to a crystal that really has none.", "r²SCAN puts the magnetic metals Cr, Fe and Co too low in energy beside many of their compounds, so this crystal's energy above the hull may be too high."], "caution": "Some of these results are doubtful; see the notes after them.", "structure": {"cell": {"a": 6.203, "c": 4.741}, "sites": [["Cs", "2d", "1/3", "2/3", 0.2741], ["Fe", "1a", 0, 0, 0], ["Cu", "1b", 0, 0, 0.5], ["H", "6i", 0.1182, 0.8818, 0.7859]], "relaxed_in": "r²SCAN", "starting_structure": "a calculated one, made by putting other elements into a structure from the Materials Project or the Crystallography Open Database and relaxing it with the learned potential PET-OMat"}, "values": {"electron_mass_mₑ": 2.7, "electron_masses_by_direction_mₑ": {"in the ab plane": 4.2, "along c": 1.5}, "electron_density_of_states_mass_mₑ": 4.5, "effective_density_of_conduction_states_at_300_K_per_cm3": 2.4e+20, "distance_to_the_next_conduction_band_of_its_spin_eV": 0.48, "hole_mass_mₑ": 7.1, "hole_masses_by_direction_mₑ": {"in the ab plane": "over 50", "along c": 2.5}, "hole_density_of_states_mass_mₑ": 14, "effective_density_of_valence_states_at_300_K_per_cm3": 1.3e+21, "distance_to_the_next_valence_band_of_its_spin_eV": 0.26}, "ground_state": {"method": "r²SCAN", "program": "dft", "energy_above_hull_meV_per_atom": 15, "magnetic_order": "antiferromagnetic"}, "notes_on_the_results": {"notes": ["Holes: 130 mₑ in the ab plane and 2.47 along c, with a harmonic mean of 7.14. Their density-of-states mass, with all bands and valleys, is 13.9 mₑ. At the edge's own wavevector, the next band of its spin lies 0.57 eV lower. Among the states within 0.1 eV of the edge, that vertical distance falls to about 0.26 eV.", "The gap of these bands, 0.93 eV, is well under HSE06's, 2.57, but HSE06 can overstate the gaps of such compounds, so either may be the nearer.", "The magnetic cell is twice as large as the crystal's primitive cell. That folds the bands, so the next band can be the same one, brought from another wavevector.", "The remaining notes are on the crystal's structure and ground state.", "In its magnetic order, a distortion strains the crystal by up to 0.4% and shifts atoms by up to 0.04 Å, which is averaged out in the structure that is given.", "Without a U, the gap in r²SCAN of a compound with moments on an open d shell can be several times too narrow."]}, "run_times": {"this_property": ["r²SCAN single point with band energies, 6 runs (20 atoms, 144 k-points, spin-polarised): from 14 s (bands at 1 k-point) to 65 s (bands at 171 k-points) on 16 vCPUs (AMD EPYC), summing to 3.3 min.", "BoltzTraP2, band interpolation and Boltzmann transport (20 atoms, 10 bands, 478 irreducible k-points): 5 s on 4 vCPUs (Intel Xeon).", "Together these used 53 vCPU-minutes."]}}